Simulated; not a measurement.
{"film": "amorphous In–Zn oxide (In:Zn = 1:5)", "defect": "one H in an oxygen vacancy", "method": "Plane-wave PAW DFT in VASP 6.6.1, with the potentials In_d, Ga_d_GW, Zn, O and H, at 450 eV, in a periodic amorphous cell of about 72 metal atoms, made self-consistent at the one k-point (¼, ¼, ¼). Each run begins with a rough one in PBEsol, which in a charged cell gives a BRMIX warning, as it starts from neutral atoms. Every run is a single point at a structure that r²SCAN relaxed in our DFT code, in a cell that a learned potential had quenched. A defect's structure is a minimum from a search about one site. It needn't be the lowest there, nor its charge the stable one. The cell has one defect for about 100 O, and a uniform background cancels any charge. Its O are matched to the perfect film's by the least movement, which also names any vacant site, and a distance from the defect is from the nearest of that site and its H. r²SCAN and LAK are meta-GGAs, and HSE06 is a screened hybrid. A shift is a core electron's binding energy, as XPS sees it, less its element's mean in the perfect cell. An initial-state shift has no hole, and is that of the depth of r²SCAN's 1s level, for the metals too. A shift with the hole comes from the cost in total energy of taking an electron from one atom's O 1s, In 3d, Ga 2p or Zn 2p shell and out of the cell, while the valence electrons relax, without spin, and the atoms and the other core electrons are held. That cost less the 1s level's depth is set against its mean over eight O, or two atoms of that metal, drawn at random from the perfect cell, and the difference is added to the initial-state shift. A defect's cell is aligned with the perfect one on the levels of the half of the atoms that lie furthest from the defect. The atoms described are any hydroxyl's O, the nearest metal to any H on metal and, where electrons are trapped, the nearby metal or pair of metals whose spheres gain most s electrons in r²SCAN. Beside an H, those must also match the metals that hold the electrons in our DFT code. If that leaves no O or no metal, the most changed one is added, which is that within 4 Å whose 1s level the defect moves most, up or down. In, Ga and Zn count as bonded to O within 2.65, 2.35 and 2.5 Å, and to H within 2.45, 2.2 and 2.25, and H to O within 1.3.", "film's_making": "The film is modelled by 6 cubic, periodic and stoichiometric cells of 150 atoms, with no surface and no hydrogen of their own. A learned potential cooled each from a melt, at 30 K/ps from 1,900 to 700 K, at no pressure. Most compositions were cooled more slowly, but those like this one then tend to crystallise. 2 more of this film's cells were dropped for beginning to crystallise. r²SCAN relaxed the cells to zero pressure, though a cube keeps a shear stress of about 1 GPa, and aged them: it put a vacancy (neutral, and +2) or a proton at each O, or a hydride beside each metal atom, relaxed, undid that and relaxed again, and kept any form that was over 0.04 eV lower with no O–O or metal–metal bond. A wider search can still find lower ones. A sputtered or ALD film isn't made so, and its structure may differ.", "known_errors": "An initial-state shift can have the wrong sign beside a defect: in our first 450 or so defects, r²SCAN's hole added 0.4 to 1.0 eV at a hydroxyl, and took 0.3 to 1.0 eV from a metal with trapped electrons, 0.2 ± 0.1 from a hydride's metal and 0.1 ± 0.2 from an O beside a vacancy. Beside a charged defect that was alone, with no free carriers, the shifts would be roughly 0.2 eV higher for each positive charge and lower for each negative one, which can be 100% of them, and that isn't added. The few drawn atoms leave the zero of the shifts with a hole unsure by about 0.04 eV, or 8% of a shift of 0.5 eV. In five defects' cells, a cutoff of 600 eV or four k-points moved r²SCAN's shifts by at most 0.01 eV, or 2% of their mean size. Between gases, such shifts were within about 5% of those of PySCF with all electrons, though each metal had only two or three gases. No larger cell was tried, and no second code has repeated a film.", "lab_check": "Against hydroxyls' measured O 1s shifts in eight crystalline hydroxides and oxyhydroxides, r²SCAN's were 14% (0.16 eV) off on average, mostly too small, which passes our bar of 25%. LAK's and HSE06's were 12% off. In amorphous InGaZnO₄, ZnGa₂O₄ and ZnAl₂O₄, seven separations of O 1s from a metal's line, less the same in that metal's own oxide, were 92% (0.23 eV) off in r²SCAN, which misses that bar, though the sources themselves scatter by 0.1 to 0.3 eV. The shifts of metal–metal bonds in GaSe and InSe had the right sign and were 33% too small, but are too few for a test. No shift at a vacancy or a hydride was checked.", "series": "XPS shifts: single H atoms in oxygen vacancies in amorphous In–Zn oxide (In:Zn = 1:5)", "cell": {"name": "cell 5, site 98", "atoms_with_no_defect": "In12 Zn60 O78", "side_Å": 12.18, "film's_density_g/cm³": 5.92}, "charge": "+1", "hydrogen_is": "H on metal", "metals_about_the_vacant_site_in_the_perfect_film": "Zn4", "atoms_within_4_Å_of_the_defect_or_described_below,_by_their_numbers_in_this_cell,_xyz_in_Å": "the vacant site: -0.21 -0.37 0.10; H 149: 0.00 0.00 0.00; Zn 47: -0.82 1.13 1.09; Zn 52: 1.73 -0.46 0.12; Zn 61: -0.71 0.75 -1.58; Zn 69: -0.72 -2.86 0.41; O 144: 1.44 -2.42 0.31; O 100: -1.19 2.33 -0.49; O 79: 2.08 -0.72 -1.89; O 83: -2.15 -0.33 -2.19; O 89: 0.44 1.80 2.42; O 135: -0.61 -2.88 -1.71; Zn 28: -3.24 -1.12 -0.69; O 129: -2.53 0.92 1.99; O 124: 3.14 0.53 0.97; O 139: -2.71 -2.63 0.46; O 91: 0.25 1.68 -3.00; O 73: -0.48 -3.08 2.35; In 4: 1.48 -2.87 -1.88; O 130: 1.60 -1.49 3.14; Zn 20: 2.41 1.57 2.43; Zn 67: -1.44 -1.94 -3.20; Zn 49: -3.11 2.15 -1.21; Zn 56: 1.57 -3.23 2.23; In 11: 0.86 3.43 -1.84", "atoms": [{"line": "O 1s of atom 144", "is": "the most changed O within 4 Å", "neighbours_(and_how_many_O_each_metal_has)": "Zn at 1.99 Å (3 O), Zn at 2.09 Å (5 O), Zn at 2.17 Å (4 O), Zn at 2.21 Å (4 O), In at 2.23 Å (6 O)", "from_the_defect_Å": 2.63, "in_the_perfect_film": "Zn at 2.02 Å (4 O), Zn at 2.04 Å (5 O), Zn at 2.05 Å (4 O), In at 2.20 Å (6 O), Zn at 2.28 Å (5 O)", "moved_from_there_Å": 0.17, "initial-state_shift_in_r²SCAN_eV": 0.11, "of_which_the_change_from_the_perfect_film_eV": 0.35, "shift_with_the_hole_eV": {"r²SCAN": -0.04, "LAK": -0.05, "HSE06": -0.02}}, {"line": "Zn 2p of atom 47", "is": "the nearest metal to an H on metal", "neighbours": "O at 1.94, 1.95 and 2.02 Å; H at 1.77 Å; nearest metal Zn at 2.70 Å", "from_the_defect_Å": 1.77, "in_the_perfect_film": "O at 1.94, 1.95, 1.97 and 2.07 Å; nearest metal Zn at 2.76 Å", "moved_from_there_Å": 0.09, "initial-state_shift_in_r²SCAN_eV": 0.95, "of_which_the_change_from_the_perfect_film_eV": 0.99, "shift_with_the_hole_eV": {"r²SCAN": 0.67, "LAK": 0.66, "HSE06": 0.72}}], "other_atoms_within_4_Å": {"columns": "the atom (and its neighbours), its distance from the defect in Å, its initial-state shift in r²SCAN, and the change in that from the perfect film, in eV", "rows": ["Zn 52 (3 O and 1 H, was 4 O) 1.79 0.87 0.77", "Zn 61 (3 O and 1 H, was 4 O) 1.89 1.05 0.79", "Zn 69 (4 O, was 5 O) 2.56 0.49 0.59", "O 100 (InZn3, was In2Zn3) 2.66 0.21 0.17", "O 79 (In2Zn2) 2.90 0.36 0.17", "O 83 (Zn4) 3.00 0.42 0.27", "O 89 (Zn4) 3.05 0.43 0.12", "O 135 (InZn3) 3.11 0.14 0.22", "Zn 28 (4 O) 3.23 0.15 0.11", "O 129 (Zn4) 3.26 0.28 0.12", "O 124 (Zn4) 3.32 0.04 0.04", "O 139 (Zn4) 3.39 0.37 0.10", "O 91 (In2Zn2) 3.45 0.78 0.12", "O 73 (Zn4) 3.54 -0.32 0.12", "In 4 (6 O) 3.60 -0.39 0.14", "O 130 (InZn2) 3.71 -0.29 0.01", "Zn 20 (4 O) 3.76 -0.23 -0.01", "Zn 67 (4 O) 3.86 0.23 0.08", "Zn 49 (4 O) 3.97 0.03 0.05", "Zn 56 (5 O) 3.98 -0.38 0.12", "In 11 (5 O, was 6 O) 3.99 0.31 0.08"]}, "initial-state_shifts_in_r²SCAN_of_the_cell's_77_O": {"mean_change_from_the_perfect_film_of_the_12_within_4_Å_eV": 0.15, "greatest_eV": {"here": 0.88, "at_the_same_sites_in_the_perfect_film": 0.9}, "number_over_+0.8_eV": {"here": 1, "at_the_same_sites_in_the_perfect_film": 1}}, "rough_addition_to_the_shifts_beside_the_defect_if_it_were_alone,_with_no_background_or_free_carriers,_as_a_point_charge_in_the_film's_calculated_static_permittivity_eV": 0.23, "mean_seconds_for_one_hole_on_16_vCPUs,_with_the_last_two_starting_from_r²SCAN's_orbitals": {"the start in PBEsol": 153, "r²SCAN": 244, "LAK": 272, "HSE06": 1632}, "run_times": ["r²SCAN ground state, with core levels and field gradients, in VASP, 2 runs (150 atoms): 313 to 380 s each on 16 vCPUs (Intel Xeon).", "single points with a core hole in r²SCAN, then LAK, then HSE06, in VASP, 2 runs (150 atoms): 1,947 to 2,658 s each on 16 vCPUs (AMD EPYC, Intel Xeon).", "LAK ground state, with core levels and field gradients, in VASP (150 atoms): 510 s on 16 vCPUs (AMD EPYC).", "HSE06 ground state, with core levels and field gradients, in VASP (150 atoms): 2,214 s on 16 vCPUs (AMD EPYC)."]}